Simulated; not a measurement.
{"film": "amorphous InGaZnO₄ (cooled at 3 K/ps)", "defect": "an oxygen vacancy", "method": "Plane-wave PAW DFT in VASP 6.6.1, with the potentials In_d, Ga_d_GW, Zn, O and H, at 450 eV, in a periodic amorphous cell of about 72 metal atoms, made self-consistent at the one k-point (¼, ¼, ¼). Each run begins with a rough one in PBEsol, which in a charged cell gives a BRMIX warning, as it starts from neutral atoms. Every run is a single point at a structure that r²SCAN relaxed in our DFT code, in a cell that a learned potential had quenched. A defect's structure is a minimum from a search about one site. It needn't be the lowest there, nor its charge the stable one. The cell has one defect for about 100 O, and a uniform background cancels any charge. Its O are matched to the perfect film's by the least movement, which also names any vacant site, and a distance from the defect is from the nearest of that site and its H. The O K edge is the absorption of X-rays by one O's 1s electron, in the dipole approximation, as the mean of three polarisations. The cell is made self-consistent, without spin, with a whole 1s electron or half of one taken from that O and from the cell, in the meta-GGA r²SCAN or LAK. With that density held, the empty levels are found at four special k-points. A line's energy is its level, plus the cost in total energy of the whole hole in the same functional, plus one constant for each method, which puts crystalline ZnO's highest peak at 537.6 eV, the median of seven published spectra, which span 1.1 eV. Lines are Gaussians, 1 eV wide at half height, and there are no vibrations or excitations of a second electron. Everything is for 528 to 548 eV. The edge is where the cross-section first reaches 0.25 Mb, the mean energy is weighted by it, and a peak is a maximum that stands out by 3% of the highest. An initial-state shift is the depth of r²SCAN's 1s level with no hole, less the mean in the perfect cell. For that, the levels of the half of the atoms that lie furthest from the defect are aligned with the perfect cell's. The O is the hydroxyl's, or at a vacancy the one within 4 Å whose level the vacancy changes most, up or down. It's compared with the O at the same site of the perfect film. A film's spectrum would be the mean over all its O. The initial-state shifts aren't corrected for the charged defect's periodic images or background. In, Ga and Zn count as bonded to O within 2.65, 2.35 and 2.5 Å, and to H within 2.45, 2.2 and 2.25, and H to O within 1.3.", "film's_making": "The film is modelled by 8 cubic, periodic and stoichiometric cells of 168 atoms, with no surface and no hydrogen of their own. A learned potential cooled each from a melt, at 3 K/ps from 1,900 to 700 K, at no pressure. r²SCAN relaxed the cells to zero pressure, though a cube keeps a shear stress of about 1 GPa, and aged them: it put a vacancy (neutral, and +2) or a proton at each O, or a hydride beside each metal atom, relaxed, undid that and relaxed again, and kept any form that was over 0.04 eV lower with no O–O or metal–metal bond. A wider search can still find lower ones. A sputtered or ALD film isn't made so, and its structure may differ.", "known_errors": "At three sites in r²SCAN with a whole hole, a 3×3×3 mesh in place of the four k-points changed the cross-section by 1% on average, and moved the edge and peaks by at most 0.1 eV, though a faint peak can come or go. No larger cell was tried, and no second code has repeated a spectrum.", "lab_check": "Six measured peaks of crystalline β-Ga₂O₃, In₂O₃ and Mg(OH)₂ were compared with our nearest ones. On the scale that we had fixed beforehand, from the highest peaks of ZnO and MgO, r²SCAN's with a whole hole were 1.0 eV off on average, or 30% of the peaks' spacing, which misses our bar of 15%. That matched different peaks of MgO, so after seeing the spectra we set the scale here on ZnO alone. On it the miss is 0.5 eV (15%) with a whole hole in either functional, which is no fresh test. Half a hole does as well on the oxides, but gives no separate first peak in the hydroxide. The heights weren't checked, and we found no measured spectrum of a film like these or of a defect.", "series": "O K edges: oxygen vacancies in amorphous InGaZnO₄ (cooled at 3 K/ps)", "cell": {"name": "cell 3, site 85, from a later search", "atoms_with_no_defect": "In24 Ga24 Zn24 O96", "side_Å": 12.85, "film's_density_g/cm³": 5.88}, "charge": "+2", "metals_about_the_vacant_site_in_the_perfect_film": "Ga2Zn2", "atoms_within_4_Å_of_the_defect_or_described_below,_by_their_numbers_in_this_cell,_xyz_in_Å": "the vacant site: 0.00 0.00 0.00; O 101: 0.47 1.11 1.64; Ga 46: 1.49 1.45 0.18; Zn 64: -0.54 0.13 -2.09; O 118: 1.19 1.05 -1.58; Zn 52: -0.17 -2.28 -0.28; Ga 42: 0.28 -0.58 2.35; O 159: 0.90 -1.98 1.31; O 109: -1.61 -1.41 -1.39; O 100: -1.56 -0.48 2.36; O 89: 3.07 0.47 0.27; O 95: 1.51 -2.40 -1.31; O 150: -1.20 2.00 -2.29; In 6: -1.74 1.61 2.46; O 119: -1.91 2.82 0.85; O 82: 1.32 3.26 -0.07; In 13: 2.95 -1.99 0.17; O 115: -3.62 0.46 -0.14; O 104: 0.48 -0.54 -3.60; Ga 47: -3.40 -1.19 -0.90; In 16: -2.82 2.32 -0.93; In 3: 0.73 3.13 -2.25; Zn 69: 2.26 0.71 -3.21", "O": "atom 118", "is": "the most changed O within 4 Å", "neighbours_(and_how_many_O_each_metal_has)": "Ga at 1.83 Å (4 O), Zn at 1.98 Å (5 O), Zn at 2.02 Å (4 O), In at 2.24 Å (6 O)", "from_the_defect_Å": 2.24, "in_the_perfect_film": "Ga at 1.86 Å (5 O), Zn at 1.88 Å (5 O), In at 2.10 Å (6 O), Zn at 2.15 Å (5 O)", "moved_from_there_Å": 0.51, "initial-state_shift_in_r²SCAN_eV": 0.03, "of_which_the_change_from_the_perfect_film_eV": 0.94, "absorption_in_the_perfect_film": {"cross-section_in_Mb_at_every_0.5_eV_from_528_eV": {"r²SCAN, whole hole": "0.00 0.00 0.00 0.00 0.01 0.02 0.06 0.13 0.21 0.28 0.35 0.50 0.76 0.90 0.75 0.62 0.62 0.63 0.59 0.60 0.70 0.78 0.81 0.79 0.79 0.87 0.97 0.96 0.85 0.70 0.58 0.54 0.49 0.42 0.37 0.35 0.36 0.35 0.32 0.30 0.30", "r²SCAN, half a hole": "0.00 0.00 0.00 0.01 0.02 0.05 0.11 0.18 0.23 0.27 0.34 0.51 0.74 0.80 0.72 0.65 0.64 0.63 0.63 0.66 0.68 0.75 0.87 0.89 0.85 0.90 1.02 1.16 1.18 0.98 0.82 0.75 0.66 0.56 0.50 0.50 0.47 0.43 0.39 0.38 0.36", "LAK, whole hole": "0.00 0.00 0.00 0.00 0.01 0.03 0.07 0.14 0.21 0.27 0.35 0.53 0.77 0.84 0.69 0.60 0.59 0.59 0.56 0.59 0.67 0.74 0.78 0.76 0.74 0.81 0.91 0.93 0.84 0.70 0.59 0.54 0.48 0.42 0.37 0.36 0.36 0.33 0.30 0.29 0.30"}, "peaks_in_eV_(and_Mb)": {"r²SCAN, whole hole": "534.4 (0.90), 539.1 (0.81), 541.2 (0.98)", "r²SCAN, half a hole": "534.4 (0.80), 539.3 (0.90), 541.8 (1.20)", "LAK, whole hole": "534.3 (0.85), 539.0 (0.78), 541.3 (0.94)"}, "edge_eV": {"r²SCAN, whole hole": 532.24, "r²SCAN, half a hole": 532.27, "LAK, whole hole": 532.31}, "mean_energy_eV": {"r²SCAN, whole hole": 539.42, "r²SCAN, half a hole": 539.82, "LAK, whole hole": 539.42}}, "absorption_with_the_defect": {"cross-section_in_Mb_at_every_0.5_eV_from_528_eV": {"r²SCAN, whole hole": "0.00 0.00 0.00 0.00 0.00 0.00 0.02 0.09 0.24 0.45 0.66 0.74 0.81 0.99 0.94 0.71 0.66 0.68 0.59 0.58 0.60 0.56 0.56 0.59 0.69 0.78 0.76 0.68 0.65 0.64 0.62 0.59 0.52 0.45 0.42 0.43 0.41 0.34 0.30 0.31 0.33", "r²SCAN, half a hole": "0.00 0.00 0.00 0.00 0.00 0.02 0.06 0.15 0.28 0.43 0.55 0.63 0.81 1.05 0.98 0.78 0.78 0.77 0.72 0.73 0.68 0.63 0.58 0.60 0.72 0.84 0.89 0.85 0.84 0.83 0.79 0.74 0.65 0.59 0.58 0.55 0.46 0.40 0.39 0.40 0.38", "LAK, whole hole": "0.00 0.00 0.00 0.00 0.00 0.01 0.03 0.12 0.29 0.49 0.67 0.72 0.82 0.97 0.86 0.65 0.66 0.64 0.54 0.56 0.57 0.52 0.51 0.55 0.66 0.76 0.74 0.66 0.64 0.64 0.61 0.57 0.50 0.44 0.42 0.43 0.40 0.33 0.30 0.31 0.33"}, "peaks_in_eV_(and_Mb)": {"r²SCAN, whole hole": "534.7 (1.01), 536.3 (0.69), 537.9 (0.60), 540.6 (0.79)", "r²SCAN, half a hole": "534.6 (1.08), 540.9 (0.89)", "LAK, whole hole": "534.5 (0.98), 536.2 (0.67), 537.8 (0.58), 540.6 (0.77)"}, "edge_eV": {"r²SCAN, whole hole": 532.02, "r²SCAN, half a hole": 531.9, "LAK, whole hole": 531.88}, "mean_energy_eV": {"r²SCAN, whole hole": 539.12, "r²SCAN, half a hole": 539.43, "LAK, whole hole": 539.07}}, "change_from_the_perfect_film_eV": {"edge": {"r²SCAN, whole hole": -0.23, "r²SCAN, half a hole": -0.37, "LAK, whole hole": -0.43}, "mean energy": {"r²SCAN, whole hole": -0.3, "r²SCAN, half a hole": -0.39, "LAK, whole hole": -0.34}}, "run_times": ["r²SCAN ground state, with core levels and field gradients, in VASP, 2 runs (167 to 168 atoms): 783 to 847 s each on 16 vCPUs (AMD EPYC).", "r²SCAN single point with a core hole, and its absorption at that density, in VASP, 2 runs (167 to 168 atoms): 1,922 to 2,375 s each on 16 vCPUs (AMD EPYC).", "r²SCAN single point with half a core hole, and its absorption at that density, in VASP, 2 runs (167 to 168 atoms): 2,279 to 2,291 s each on 16 vCPUs (AMD EPYC).", "LAK single point with a core hole, and its absorption at that density, in VASP, 2 runs (167 to 168 atoms): 1,764 to 2,197 s each on 16 vCPUs (AMD EPYC, Intel Xeon).", "LAK ground state, with core levels and field gradients, in VASP, 2 runs (167 to 168 atoms): 721 to 971 s each on 16 vCPUs (AMD EPYC, Intel Xeon)."]}